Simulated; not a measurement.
{"formula": "AgAlO2", "space_group": "Pna2_1", "property": "point defect", "of": {"defect": "F on O's site", "site": ["O", "4a", 0.1217, 0.1735, 0.4355]}, "method": {"name": "r²SCAN supercell at one k-point, searched from several starting structures in PBEsol, corrected for its size, and set against HSE06's band edges", "program": "VASP 6.6.1, with our DFT code for the band edges and the permittivity, and pydefect 0.10.1 for the correction", "known_error": "Twenty donors' levels were 0.15 eV from measured ones on average, but the seven deeper than 0.1 eV were 0.4 off and the worst 1.4; formation energies were 0.5 eV off for Schottky and Frenkel pairs, nearly all in halides, and a like calculation of neutral oxygen vacancies was 0.8 eV off."}, "notes": ["Charges from +1 to −1 were calculated, in a supercell of 64 atoms whose images lie 10.3 Å apart. There, at one mean-value k-point, away from Γ, VASP relaxed nine defect structures with PBEsol, and then, with r²SCAN, the best at each charge that the defect held. A relaxation stops, often at its first step in the second functional, once it is predicted to gain under 4 meV more in the first or 8 meV in the second, and that gain is counted. One that runs out of steps may have up to 50 meV left. The size correction (after Kumagai and Oba) uses a static permittivity of 7.6 to 9.8 by axis. Of two sites it is on the one that is lowest at a charge of +1, by 0.05 eV in PBEsol. Its other charges were started only there, and on another site its levels may differ.", "Only the nearest neighbours are listed, so longer bonds may be left out.", "The remaining notes are on the crystal's structure and ground state.", "A real form can lie above another if it is made at high pressure or temperature. DFT can also misrank two forms, as r²SCAN puts rutile above anatase, and hcp Co above bcc.", "r²SCAN puts Cu's and Ag's filled d levels too high, so such a compound's gap is typically 0.8 to 1.5 eV too narrow, and can close."], "caution": "Some of these results are doubtful; see the notes after them.", "structure": {"cell": {"a": 5.395, "b": 6.97, "c": 5.417}, "sites": [["Ag", "4a", 0.053, 0.135, 0], ["Al", "4a", 0.0643, 0.6245, -0.0002], ["O", "4a", 0.0313, 0.5682, 0.3145], ["O", "4a", 0.1217, 0.1735, 0.4355]], "relaxed_in": "r²SCAN", "starting_structure": "a measured one from the Crystallography Open Database"}, "values": {"host_band_gap_eV": 2.39, "stable_charges": [1, 0], "transition_levels": [{"charges": "+1/0", "above_valence_band_eV": 2.32, "below_conduction_band_eV": 0.07, "kind": "shallow donor"}], "formation_energy_with_fermi_level_at_valence_band_top_eV": {"+1": -0.33, "0": 1.99}, "formation_energy_with_fermi_level_in_mid_gap_eV": 0.86, "growth_for_these_energies": {"chemical_potentials_from_elements_at_0_K_eV": {"F": -2.56, "O": -0.3}, "in_equilibrium_with": ["the phases into which the crystal would decompose, in its place", "solid Al₂O₃ from the Materials Project", "solid Ag₃O from the Materials Project", "solid AlF₃ from the Materials Project"]}}, "ground_state": {"method": "r²SCAN", "program": "our DFT code", "energy_above_hull_meV_per_atom": 83, "magnetic_order": "none"}, "notes_on_the_results": {"notes": ["Aligned by the mean electrostatic potential, HSE06's valence-band top lies 0.87 eV below r²SCAN's, and its conduction-band bottom 0.27 eV above r²SCAN's, whose gap is 1.25 eV with the supercell's settings. Unless it is said below, a deep level stays put while those edges move, so its depth changes by that edge's shift.", "The level (+1/0) is shallow: no deeper state of its electron was found by a search that began in PBEsol, and a hydrogen-like model with a calculated band mass of 0.39 free-electron masses binds it by roughly 0.069 eV.", "At a charge of +1, it has 2 Al at 1.81 Å, where O had 2 Al at 1.76 Å and 1 Ag at 2.37 Å (of which 1 Ag is now 2.88 Å away).", "By these energies the crystal can't form from O₂ at 1000 K and 1 bar (−1.10 eV for O), so, of the growths that its competing phases allow, the one that needs the least of that gas is taken, whether or not it is the best. These energies put the crystal 24 meV per atom above its competing phases of other formulas, which is within the functional's error, so it is taken as level with them, which narrows the chemical potentials' range or fixes them.", "At a charge of −1 the extra electrons spread widely from each of the search's usual starting structures that settled in PBEsol, whose conduction band lies too low. So three distorted starting structures were relaxed again at a k-point where that band lies 1.06 eV higher. The lowest structure that kept those electrons localised was relaxed in r²SCAN at the usual k-point, but gave no such state there. A DX centre isn't ruled out.", "With the Fermi level less than 0.33 eV above the valence-band top its energy is below zero, so it would form until it had pushed the Fermi level back.", "The remaining notes are on the crystal's structure and ground state.", "The crystal lies 83 meV per atom above another structure of this formula, a measured one (COD 1509232) in space group P6_3/mmc."]}, "run_times": {"this_property": ["Our DFT code, r²SCAN single point (16 atoms, 54 k-points): 9 s on 4 vCPUs (AMD EPYC).", "Our DFT code, HSE06 single point (16 atoms, 90 k-points): 58 s on 16 vCPUs (AMD EPYC).", "Our DFT code, r²SCAN single point with band energies (16 atoms, 108 k-points, bands at 4 k-points): 19 s on 4 vCPUs (AMD EPYC).", "Our DFT code, r²SCAN DFPT Γ-point phonons, permittivity and Born charges with their ground state (16 atoms, 96 k-points, further k-points of its own for the field's response): 84 s on 16 vCPUs (AMD EPYC).", "pydefect, finite-size charge corrections, 9 runs: 2 to 3 s each on 4 vCPUs (AMD EPYC), summing to 23 s.", "Its runs, timed or not, include those on the perfect crystal, and any on an element, but not those behind its hull of competing phases."]}}